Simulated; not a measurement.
{"formula": "ZrB2", "space_group": "P6/mmm", "property": "the elastic constants, and the bulk, shear and Young's moduli", "method": {"name": "small strains, starting from the crystal as relaxed in r²SCAN+D3", "program": "our DFT code", "run_in": "r²SCAN+D3", "as_run": ["Our DFT code strained the relaxed crystal, in r²SCAN+D3."], "in_general": "The cell is strained slightly along each independent direction, its atoms are relaxed, and the elastic constants are read from the stresses, in the ground state's own method and magnetic order. The moduli are Hill's means for a dense polycrystal at 0 K. They say how a perfect crystal gives at first, and nothing of when it yields or breaks. Our DFT code, VASP or ABINIT gives the forces and stresses, and our own scripts fit the constants to them. Outside our DFT code they also relax the atoms, and they correct VASP's stress for its cutoff."}, "notes": ["Our DFT code strained the relaxed crystal, in r²SCAN+D3."], "structure": {"cell": {"a": 3.156, "c": 3.534}, "sites": [["Zr", "1a", 0, 0, 0], ["B", "2d", "1/3", "2/3", 0.5]], "relaxed_in": "r²SCAN+D3", "starting_structure": "a measured one from the Crystallography Open Database"}, "values": {"bulk_modulus_in_GPa": 249, "shear_modulus_in_GPa": 245, "Young's_modulus_in_GPa": 553}, "notes_on_the_results": {"notes": ["Elastic constants in GPa (atoms relaxed under strains of about 2%, x along a and y in the plane of a and b): C₁₁ = 592, C₁₂ = 54.3, C₁₃ = 125, C₃₃ = 452, C₄₄ = 265.", "A polycrystal, by Hill's mean: bulk modulus 249 GPa, shear modulus 245 GPa, Young's modulus 553 GPa, Poisson's ratio 0.13."]}, "run_times": {"this_calculation": ["Our DFT code, r²SCAN+D3 relaxation in a fixed cell for the elastic constants, 4 runs (3 atoms, 11,109 k-points): from 2 s (1 step) to 31 s (3 steps) on 16 vCPUs, summing to 57 s."]}}